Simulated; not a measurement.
{"formula": "Cs3PtH5", "space_group": "P4/mbm", "property": "spin–orbit splittings at the band edges", "method": {"name": "r²SCAN with spin–orbit coupling", "program": "dft", "known_error": "In our tests on 11 semiconductors with no atom heavier than tellurium, r²SCAN's split-off energies were typically 5% under the measured ones (in Carrier and Wei, arXiv:cond-mat/0403409), while its gaps are usually too narrow, and its spin splittings have had only one test against measurement (Sakano et al., arXiv:1205.3005)."}, "notes": ["The bands, and so the gap, were made self-consistent with spin–orbit coupling, with no atom moved.", "The crystal has an inversion, which with time reversal keeps every level twofold, so no band's spins are split.", "The remaining notes are on the crystal's structure and ground state.", "The gap in r²SCAN is typically 20 to 30% too narrow, by our tests."], "values": {"r²SCAN_gap_without_the_coupling_eV": 2.44, "r²SCAN_gap_with_the_coupling_eV": 2.42, "valence_top_at": "Z", "conduction_bottom_at": "M", "valence_spin_splitting_meV": 0, "valence_spin_splitting_coefficient_α_eV_Å": 0, "conduction_spin_splitting_meV": 0, "conduction_spin_splitting_coefficient_α_eV_Å": 0}, "structure": {"cell": {"a": 8.142, "c": 6.247}, "sites": [["Cs", "2a", 0, 0, 0], ["Cs", "4h", 0.1842, 0.6842, 0.5], ["Pt", "2d", 0, 0.5, 0], ["H", "2b", 0, 0, 0.5], ["H", "8k", 0.3974, 0.8974, 0.1844]], "relaxed_in": "r²SCAN", "starting_structure": "a calculated one from the Materials Project"}, "ground_state": {"method": "r²SCAN", "program": "dft", "energy_above_hull_meV_per_atom": 3, "magnetic_order": "none"}, "notes_on_the_results": {"notes": ["Without the coupling, neither edge is a threefold level that lies clear of the other bands, so no split-off energy is given."]}, "run_times": {"this_property": ["r²SCAN+SOC single point with band energies (18 atoms, 24 k-points, with a search for the band edges): 2.9 min on 16 vCPUs (Intel Xeon)."]}}